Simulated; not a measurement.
{"subject": "Segregation of C in place of Si to the coincidence interface of tetragonal WSi2(110) with Ti-terminated TiN(111)", "series": ["Guests in place of Si at the coincidence interface of tetragonal WSi2(110) with Ti-terminated TiN(111), in which the guest changes", "C in place of Si at the interfaces of WSi2 (C11b), in which the other material or the faces that meet changes"], "method": "Plane-wave PAW r²SCAN, at a cutoff of 510 eV, with no spin–orbit coupling, zero-point energy or entropy. The periodic cell has 135 sites and one guest for every 0.71 nm² of the interface, 9.0 Å from its images. Its size is fixed, and its second interface, whose atoms are held, is 13.6 Å away across the WSi2. The learned potential PET-MAD proposed forms at the interface from 63 starts. r²SCAN relaxed 6 of those forms, mostly the likeliest to be lowest. The perfect crystal, in a cell of 81 sites, was searched likewise. Throughout, the perfect crystal included, the guest replaces one Si atom. It may prefer another sort of site, which isn't compared here. A guest beside a vacancy wasn't tried, and a large one may lie lower there. Nor was it tried on the sites of the TiN or inside that, where it may lie lower. Relaxations ran to 0.015 eV/Å, looser than the program's default, on 6 k-points with a Gaussian smearing of 0.25 eV. Each energy is a single point on 35 k-points, at a smearing of 0.15 eV, with a search for lower electronic states, extrapolated to no smearing. In those the program solves a few k-points and interpolates to the rest, which isn't its default, and the search's trials take a coarser mesh. The other cells' meshes are about as dense. The other methods are such single points on r²SCAN's lowest structures, scaled to their own volume of WSi2: PBEsol (480 eV, lengths × 0.9988) and RPBE (480 eV, lengths × 1.011). Neighbours are an element's atoms up to 1.25 times as far as its nearest. A segregation energy is a form's energy less that of the guest's lowest form in the perfect crystal, so a negative one means that the interface binds it. The perfect crystal's lowest form was also relaxed in r²SCAN in a cell of 432 sites. That changes its lowest energy by -0.02 eV in r²SCAN, -0.01 eV in PBEsol and -0.01 eV in RPBE, and the segregation energies count from there. Whether the guest would dissolve or precipitate isn't tested.", "known_errors": "In our tests on 6 cases at interfaces, twice the area moved the lowest segregation energy by 0.04 eV on average (8% of the mean size, and at most 0.11 eV), and the change in the work of separation by 0.07 eV on average (8% of the mean size, and at most 0.18 eV). Harder searches on other potentials found a form over 0.05 eV lower, in the bulk or at the interface, in none of 20 random cases, and on the faces in 4 of 20. None of those tests had a compound wire or SiO2. In MoSi2 and WSi2 a defect's energy can converge slowly with the cell's size. So a weak binding's sign may differ at a lower coverage. ", "lab_check": "Too few measurements could be compared to pass or fail our segregation energies at interfaces. Against the only one, a loosely measured enthalpy at Al's interface with Al₂O₃, r²SCAN bound the guest too weakly, by 57% of the measured size.", "clean_interface": {"method": "r²SCAN", "surface_cells_of_wire_and_partner": [4, 9], "angle_between_their_shortest_lattice_vectors_deg": 0.2, "wire_strain_percent": 0, "partner_principal_strains_percent": [1.2, 0.4], "wire_thickness_A": 13.6, "partner_thickness_A": 9.6, "wire_atoms_in_a_full_layer": 12, "wire_atoms_added_at_the_interface": 0, "wires_outer_layers": [{"atoms": 12, "spacing_from_the_partners_first_layer_A": 2.34}], "pairs_across_the_interface": {"Si-N": {"shortest_A": 3.49}, "Si-Ti": {"shortest_A": 2.46, "within_3.25_A": {"pairs_per_nm2": 19.7, "mean_A": 2.66}}, "W-N": {"shortest_A": 3.62}, "W-Ti": {"shortest_A": 2.55, "within_3.86_A": {"pairs_per_nm2": 26.8, "mean_A": 3.32}}}, "work_of_separation_J_m2": 4.49, "work_of_parting_one_layer_within_the_wire_J_m2": 4.3, "found_by": "learned potentials' searches over translations and the number of the wire's formula units, with the lowest forms relaxed in r²SCAN. The orientation and termination were chosen, and the interface was kept sharp."}, "in_the_perfect_crystal": [{"form": "in place of Si", "r²SCAN": {"site_without_the_guest": {"neighbours": "9 Si at a mean 2.88 Å and 5 W at a mean 2.61 Å", "Voronoi_volume_A3": 13.4}, "guest_off_that_site_A": 0.56, "guest_to_neighbours_A": {"Si": [2.09], "W": [2.33, 2.33, 2.33, 2.33]}, "guest_Voronoi_volume_A3": 12.6, "largest_move_of_the_host_A": 0.07, "guest_Bader_charge_e": -1.31}}], "at_the_interface": [{"form": "in place of Si, 0.3 Å from the plane", "such_places_per_nm2": 2.82, "r²SCAN": {"site_without_the_guest": {"neighbours": "4 Si at a mean 2.63 Å, 4 W at a mean 2.64 Å and 3 Ti at a mean 2.90 Å", "Voronoi_volume_A3": 14.2}, "guest_off_that_site_A": 1.22, "guest_to_neighbours_A": {"Si": [1.88], "Ti": [2.18, 2.23, 2.24], "W": [2.39, 2.39]}, "guest_Voronoi_volume_A3": 12.4, "largest_move_of_the_host_A": 0.25, "guest_Bader_charge_e": -1.99, "segregation_energy_eV": -2.09}}, {"form": "off its site, 0.3 Å from the plane, with one Si site left empty 1.8 Å away", "such_places_per_nm2": 1.41, "r²SCAN": {"site_without_the_guest": {"neighbours": "1 Ti at a mean 2.47 Å, 6 Si at a mean 2.73 Å and 4 W at a mean 2.57 Å", "Voronoi_volume_A3": 13.2}, "guest_off_that_site_A": 1.83, "guest_to_neighbours_A": {"Si": [1.79], "Ti": [1.97, 2.31, 2.34], "W": [2.37, 2.42]}, "guest_Voronoi_volume_A3": 11.5, "largest_move_of_the_host_A": 0.45, "guest_Bader_charge_e": -2.12, "segregation_energy_eV": -1.96}}, {"form": "in place of Si, 0.4 Å from the plane", "such_places_per_nm2": 2.82, "r²SCAN": {"site_without_the_guest": {"neighbours": "4 W at a mean 2.62 Å, 4 Si at a mean 2.64 Å, 2 Ti at a mean 2.71 Å and 3 N at a mean 3.94 Å", "Voronoi_volume_A3": 14.2}, "guest_off_that_site_A": 1.28, "guest_to_neighbours_A": {"Si": [1.87], "Ti": [2.16, 2.29, 2.31], "W": [2.34, 2.35]}, "guest_Voronoi_volume_A3": 12.3, "largest_move_of_the_host_A": 0.16, "guest_Bader_charge_e": -1.95, "segregation_energy_eV": -1.77}}, {"form": "in place of Si, 0.3 Å from the plane", "such_places_per_nm2": 1.41, "r²SCAN": {"site_without_the_guest": {"neighbours": "4 Si at a mean 2.66 Å, 4 W at a mean 2.63 Å, 3 Ti at a mean 2.89 Å and 3 N at a mean 3.89 Å", "Voronoi_volume_A3": 14.3}, "guest_off_that_site_A": 1.22, "guest_to_neighbours_A": {"Si": [1.96], "Ti": [2.16, 2.21, 2.21], "W": [2.36, 2.36]}, "guest_Voronoi_volume_A3": 12.4, "largest_move_of_the_host_A": 0.21, "guest_Bader_charge_e": -1.9, "segregation_energy_eV": -1.67}}, {"form": "in place of Si, 1.4 Å from the plane (the tightest site)", "such_places_per_nm2": 1.41, "r²SCAN": {"site_without_the_guest": {"neighbours": "1 Ti at a mean 2.46 Å, 4 W at a mean 2.58 Å and 6 Si at a mean 2.71 Å", "Voronoi_volume_A3": 13.0}, "guest_off_that_site_A": 0.52, "guest_to_neighbours_A": {"Si": [2.13], "W": [2.14, 2.37, 2.37], "Ti": [2.15]}, "guest_Voronoi_volume_A3": 11.5, "largest_move_of_the_host_A": 0.31, "guest_Bader_charge_e": -1.42, "segregation_energy_eV": -1.56}}, {"form": "in place of Si, 0.4 Å from the plane (the roomiest site)", "such_places_per_nm2": 1.41, "r²SCAN": {"site_without_the_guest": {"neighbours": "4 W at a mean 2.63 Å, 6 Si at a mean 2.85 Å, 3 Ti at a mean 2.92 Å and 3 N at a mean 3.95 Å", "Voronoi_volume_A3": 14.3}, "guest_off_that_site_A": 1.26, "guest_to_neighbours_A": {"Si": [1.92], "Ti": [2.14, 2.29, 2.29], "W": [2.32, 2.32]}, "guest_Voronoi_volume_A3": 12.3, "largest_move_of_the_host_A": 0.14, "guest_Bader_charge_e": -1.89, "segregation_energy_eV": -1.34}}], "lowest_form": {"segregation_energy_eV": {"r²SCAN": -2.09, "PBEsol": -1.74, "RPBE": -1.84}, "agreement": "The methods agree on the sign. In r²SCAN, PBEsol and RPBE the interface binds the guest. They span 0.35 eV, or 17% of the largest."}, "cohesion": {"method": "The cell is parted between its two materials by 13 Å of vacuum, with a dipole correction, and relaxed. The change in the work of separation is the guest's energy on the faces less that in its lowest form at the interface (Rice and Wang's measure), so a positive one strengthens it and a negative one embrittles it. This is ideal brittle parting, with no plasticity, and it matters only as far as the guest gathers there. r²SCAN relaxed 3 of the potential's forms on the faces. The two materials stay joined at the cell's second interface.", "lab_check": "This sort missed its lab check, of the sign of a guest's effect on adhesion. With the guest in the lowest form that counted on either face, r²SCAN (in some cases r²SCAN+rVV10) had the right sign in 12 of 13 cases where it lowers a measured adhesion, and in 6 of 11 where it raises one (3 of 11 before we found values on oxides' faces unsound, and stopped counting them). With the guest kept on the wire's face those were 9 of 13 and 9 of 11. Most of the measurements are loose, and a bare face can be far more reactive than a real one.", "doubts": ["Some of these results are doubtful; see the notes after them."], "with_the_guest_on_the_face_of_the_wire": {"form": "in place of Si, in the outermost plane of the face of WSi2", "r²SCAN": {"site_without_the_guest": {"neighbours": "4 Si at a mean 2.62 Å and 4 W at a mean 2.62 Å"}, "guest_off_that_site_A": 0.99, "guest_to_neighbours_A": {"Si": [1.85], "W": [2.11, 2.11, 2.36]}, "largest_move_of_the_host_A": 0.33, "guest_Bader_charge_e": -1.79, "change_in_work_function_eV": 0.09}}, "with_the_guest_on_the_face_of_the_other_material": {"form": "1.2 Å beyond the outermost plane of the face of TiN, with one Si site left empty on the other face", "r²SCAN": {"site_without_the_guest": {"neighbours": "4 Si at a mean 2.62 Å and 4 W at a mean 2.62 Å"}, "guest_to_neighbours_A": {"Ti": [1.98, 1.98, 1.98]}, "largest_move_of_the_host_A": 0.13, "guest_Bader_charge_e": -1.56, "change_in_work_function_eV": 0.28, "segregation_energy_eV": -2.54}, "change_in_work_of_separation_eV_per_guest": {"r²SCAN": -0.46, "PBEsol": -0.29, "RPBE": -0.61}}, "notes_on_the_results": {"doubts": ["In r²SCAN, PBEsol and RPBE, on the faces, the cell without the guest is magnetic, and the guest can change its moments.", "The clean WSi2 parts more easily within itself, so this isn't where the joint would break, and its own atoms may also gain by staying on the other face."]}}, "structure": {"about": "The lowest form at the interface, relaxed in r²SCAN, in Å, from the guest outwards. The interface is normal to z.", "cell": [[9.029, 0.0, 0.0], [4.46, 7.851, 0.0], [1.113, 0.648, 23.214]], "atoms": "C 0.00 0.00 0.00; Si 1.29 -0.81 -1.12; Ti 1.43 -0.80 1.43; Ti -0.14 1.74 1.40; Ti -1.53 -0.78 1.44; W 1.25 1.84 -0.88; W -0.93 -2.00 -0.91; N 1.40 0.93 2.61; N -0.08 -1.69 2.62; N -1.59 0.91 2.65; Si -3.09 -0.64 -0.80; Si 0.12 1.21 -3.09; Si -0.99 3.11 -0.80; Si 0.13 -1.39 -3.17; Si 3.51 0.51 -0.78; Si 1.31 -3.30 -0.77; Ti 2.93 1.83 1.45; Ti -0.08 -3.47 1.49; W -2.13 -0.10 -3.19; Ti -0.12 0.06 3.85; Ti -3.12 1.79 1.70; W 2.43 -0.09 -3.15; W -3.36 1.96 -0.84; N 2.93 -1.70 2.62; N -3.10 -1.68 2.57; N -0.14 3.54 2.58; Si -2.12 2.49 -3.03; Si -2.07 -2.70 -3.17; Si 2.39 2.51 -3.10; Si -3.20 -3.33 -1.06; Si 2.44 -2.72 -3.12; Ti 2.91 0.06 3.83; Ti 1.37 2.69 3.76; Si 3.48 3.24 -0.80; Ti 1.41 -2.57 3.84; Ti -1.61 -2.56 3.77; Ti -3.09 -3.45 1.40; Ti -4.61 -0.78 1.46; W 0.11 3.82 -3.14; Ti -3.12 0.03 3.85; Ti -1.61 2.69 3.85; W 0.17 -4.01 -3.12; N 4.38 0.92 2.67; N 2.87 3.55 2.61; N 1.39 -0.81 5.07; N -0.13 1.79 5.06; N -1.61 -0.81 5.06; Si -0.97 0.55 -5.40; Si -4.34 -1.40 -3.11; Si 1.32 -0.76 -5.40; Si 4.66 1.22 -3.08; W 1.29 1.85 -5.40; W -0.94 -2.07 -5.42; W -5.44 -2.07 -0.90; N 2.86 1.79 5.06; N -0.09 -3.41 5.07; N -3.14 1.81 5.10; Si -3.20 -0.75 -5.38; Si -0.98 3.16 -5.40; Ti 4.36 2.68 3.85; Ti -4.60 -2.56 3.77; Si 3.56 0.55 -5.40; Si 1.32 -3.39 -5.39; Ti 1.37 0.94 6.31; Ti -0.13 -1.69 6.32; W -3.23 1.86 -5.40; Ti -1.65 0.94 6.36; N -3.11 -3.43 5.02; N -4.65 -0.81 5.07; Ti 2.89 -1.68 6.31; Si -3.20 -3.39 -5.41; Ti -6.13 -3.43 1.46; Si 3.55 3.17 -5.39; Ti -3.13 -1.66 6.26; Ti -0.18 3.54 6.26; N 5.89 3.56 2.66; N -0.15 0.07 7.53; Ti 2.87 3.55 6.27; Ti 4.38 0.94 6.35; Si 0.19 1.20 -7.68; Si 0.19 -1.43 -7.67; W -2.06 -0.12 -7.68; W -5.46 -2.07 -5.41; N 1.34 2.66 7.47; N -1.62 -2.54 7.46; W 2.46 -0.12 -7.66; N 2.86 0.06 7.53; N 1.38 -2.55 7.53; N -1.66 2.69 7.52; N -3.15 0.06 7.53; Si -2.08 2.50 -7.66; Si -2.04 -2.74 -7.67; Si 2.42 2.50 -7.68; Si 2.48 -2.74 -7.68; N -6.13 -3.42 5.07; W 0.22 -4.04 -7.67; Ti -1.66 -0.83 8.67; Ti -0.15 1.84 8.68; Ti 1.35 -0.81 8.76; Si -4.32 -1.44 -7.68; Si 4.72 1.20 -7.66; N 4.35 2.69 7.53; N -4.66 -2.54 7.47; Ti 2.84 1.82 8.64; Ti -0.15 -3.42 8.67; Ti 5.86 3.55 6.36; Ti -3.15 1.82 8.73; Ti -3.13 -3.42 8.43; W -4.29 -4.05 -7.68; Ti -4.65 -0.82 8.64; Si -0.92 0.53 -9.96; Si 1.37 -0.77 -9.89; W -0.91 -2.10 -9.93; W 1.33 1.83 -9.96; Si -3.16 -0.79 -9.96; Si -0.93 3.14 -10.00; Si 3.58 0.51 -9.90; W -3.17 1.84 -9.93; Si 1.37 -3.41 -9.96; Si -3.15 -3.41 -10.00; Si 3.58 3.14 -9.96; W -0.91 0.51 11.04; Si 1.38 1.74 10.89; Si -0.83 -2.08 10.90; Ti -6.11 -3.42 8.68; Si 1.38 -0.80 11.22; Si -0.95 3.10 10.92; Si -3.18 -0.78 10.92; W -5.41 -2.10 -9.96; W 1.38 -3.43 11.04; Si 3.59 -2.06 10.89; W 3.62 0.51 11.06; Si 3.60 3.08 10.92; W -3.13 -3.42 10.98; Si 5.84 1.80 11.20"}, "run_times": ["relaxations with the learned potential PET-MAD, which propose the guest's sites, 3 runs (81 to 135 atoms): 90 to 309 s each on 16 vCPUs (AMD EPYC, Intel Xeon).", "r²SCAN relaxation, 13 runs (81 to 135 atoms): 43 to 403 s each on 8 vCPUs (AMD EPYC, Intel Xeon).", "r²SCAN single point, with a search for lower electronic states, in the DFT code, 4 runs (81 atoms): 179 to 464 s each on 8 vCPUs (AMD EPYC, Intel Xeon).", "PBEsol stresses of the perfect crystal, for its lattice, in the DFT code (3 atoms): 22 s on 16 vCPUs (AMD EPYC).", "PBEsol single point, with a search for lower electronic states, in the DFT code, 4 runs (81 atoms): 135 to 263 s each on 8 vCPUs (AMD EPYC, Intel Xeon).", "RPBE stresses of the perfect crystal, for its lattice, in the DFT code (3 atoms): 25 s on 16 vCPUs (AMD EPYC).", "RPBE single point, with a search for lower electronic states, in the DFT code, 4 runs (81 atoms): 102 to 252 s each on 8 vCPUs (AMD EPYC, Intel Xeon).", "r²SCAN single point, with a search for lower electronic states, in the DFT code, 7 runs (135 atoms): 429 to 604 s each on 16 vCPUs (AMD EPYC, Intel Xeon).", "PBEsol single point, with a search for lower electronic states, in the DFT code, 2 runs (135 atoms): 244 to 356 s each on 16 vCPUs (AMD EPYC).", "RPBE single point, with a search for lower electronic states, in the DFT code, 2 runs (135 atoms): 325 to 429 s each on 16 vCPUs (AMD EPYC, Intel Xeon).", "r²SCAN relaxation, 4 runs (135 atoms): 1,073 to 2,493 s each on 16 vCPUs (AMD EPYC, Intel Xeon).", "r²SCAN relaxation, 2 runs (135 to 432 atoms): 22 to 55 s each on one H100.", "r²SCAN single point, with a search for lower electronic states, in the DFT code (135 atoms): 134 s on one H200.", "r²SCAN single point, with a search for lower electronic states, in the DFT code, 4 runs (135 to 432 atoms): 60 to 178 s each on one H100.", "PBEsol single point, with a search for lower electronic states, in the DFT code, 4 runs (135 to 432 atoms): 23 to 60 s each on one H100.", "PBEsol single point, with a search for lower electronic states, in the DFT code (135 atoms): 50 s on one H200.", "RPBE single point, with a search for lower electronic states, in the DFT code, in which at least one calculation stopped for want of memory, 2 runs: 251 to 386 s each on 16 vCPUs (AMD EPYC, Intel Xeon).", "RPBE single point, with a search for lower electronic states, in the DFT code, 4 runs (135 to 432 atoms): 26 to 86 s each on one H100.", "RPBE single point, with a search for lower electronic states, in the DFT code (135 atoms): 58 s on one H200.", "PBEsol single point, with a search for lower electronic states, in the DFT code, in which at least one calculation stopped for want of memory: 279 s on 16 vCPUs (Intel Xeon)."]}